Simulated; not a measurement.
{"formula": "CsKCuAs", "space_group": "P2_1/m", "property": "electric field gradients and quadrupole couplings", "method": {"name": "r²SCAN+rVV10", "program": "dft", "known_error": "In our tests on 74 crystals, 83 quadrupole couplings of various elements lay typically 10% from the measured ones, and within 25% four times in five, though small ones can be far off."}, "notes": ["The gradients are for atoms at rest. Vzz is the tensor's principal value of largest size. A coupling is the size of eQVzz/h, for the isotope's tabulated quadrupole moment Q (Stone, IAEA, INDC(NDS)-0833, 2021)."], "caution": "Some of these results are doubtful; see the notes after them.", "values": {"sites": {"Cs": {"Vzz_1e21_V_per_m2": -7.59, "asymmetry": 0.42, "isotope": "133Cs", "quadrupole_coupling_size_MHz": 0.629, "highest_NQR_line_MHz": 0.132}, "K": {"Vzz_1e21_V_per_m2": -0.47, "asymmetry": 0.85, "isotope": "39K", "quadrupole_coupling_size_MHz": 0.693, "highest_NQR_line_MHz": 0.386}, "Cu": {"Vzz_1e21_V_per_m2": -9.81, "asymmetry": 0.04, "Vzz_axis": "towards a neighbouring As", "isotope": "63Cu", "quadrupole_coupling_size_MHz": 52.2, "highest_NQR_line_MHz": 26.1}, "As": {"Vzz_1e21_V_per_m2": 1.54, "asymmetry": 0.64, "isotope": "75As", "quadrupole_coupling_size_MHz": 11.6, "highest_NQR_line_MHz": 6.19}}}, "structure": {"cell": {"a": 5.977, "b": 5.926, "c": 7.294, "beta": 111.47}, "sites": [["Cs", "2e", 0.4224, 0.25, 0.8257], ["K", "2e", 0.7745, 0.25, 0.5184], ["Cu", "2a", 0, 0, 0], ["As", "2e", 0.1582, 0.25, 0.2595]], "relaxed_in": "r²SCAN+rVV10", "starting_structure": "a calculated one from the Open Quantum Materials Database"}, "ground_state": {"method": "r²SCAN+rVV10", "program": "dft", "energy_above_hull_meV_per_atom": 0, "magnetic_order": "none"}, "notes_on_the_results": {"notes": ["Among the atoms of Cu, Vzz lies along 2 different directions.", "By Löwdin's projections, Cu's d orbitals hold 9.78 electrons, and dxy + dx²−y² − (dxz + dyz)/2 − dz² is +0.12, with z along the axis of Vzz. These counts move charge from anions to cations, so they compare only between sites with like neighbours, and to about 0.03 electron. A positive imbalance makes Vzz more positive, but uneven p orbitals, which aren't counted, often outweigh it.", "Where the asymmetry is near 1, Vzz's sign and axis say little.", "The remaining notes are on the crystal's structure and ground state.", "At its size, the gap in r²SCAN+rVV10 is typically 20 to 40% too narrow, by our tests, and can be under half the real one."]}, "run_times": {"this_property": ["r²SCAN+rVV10 single point with electric field gradients (8 atoms, 160 k-points): 31 s on 4 vCPUs (Intel Xeon).", "r²SCAN+rVV10 single point (8 atoms, 160 k-points): 35 s on 4 vCPUs (Intel Xeon).", "Together these used 4.4 vCPU-minutes."]}}